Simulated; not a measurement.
{"formula": "C7H7BrSe", "space_group": "Pna2_1", "property": "spin–orbit splittings at the band edges", "method": {"name": "r²SCAN with spin–orbit coupling", "program": "dft", "known_error": "In our tests on 11 semiconductors with no atom heavier than tellurium, r²SCAN's split-off energies were typically 5% under the measured ones (in Carrier and Wei, arXiv:cond-mat/0403409), while its gaps are usually too narrow, and its spin splittings have had only one test against measurement (Sakano et al., arXiv:1205.3005)."}, "notes": ["The bands, and so the gap, were made self-consistent with spin–orbit coupling, with no atom moved.", "Coordinates of k are in the reciprocal axes of the conventional cell.", "The remaining notes are on the crystal's structure and ground state.", "In a crystal of molecules, the gap in r²SCAN+rVV10 was typically 35 to 45% narrower than by G₀W₀ in our tests."], "structure": {"cell": {"a": 5.754, "b": 6.952, "c": 18.638}, "sites": [["C", "4a", 0.0321, 0.063, 0], ["C", "4a", 0.0634, 0.9159, 0.432], ["C", "4a", 0.057, 0.0218, 0.8712], ["C", "4a", 0.1281, 0.4155, 0.447], ["C", "4a", 0.1518, 0.9593, 0.7184], ["C", "4a", 0.2247, 0.4372, 0.379], ["C", "4a", 0.25, 0.9792, 0.0066], ["H", "4a", 0.041, 0.6506, 0.953], ["H", "4a", 0.0625, 0.8865, 0.5466], ["H", "4a", 0.0909, 0.9875, 0.6642], ["H", "4a", 0.1269, 0.3861, 0.3332], ["H", "4a", 0.1764, 0.8055, 0.7267], ["H", "4a", 0.1887, 0.5393, 0.2285], ["H", "4a", 0.2326, 0.849, 0.4266], ["Se", "4a", 0.0909, 0.9412, 0.2807], ["Br", "4a", 0.1094, 0.4545, 0.5986]], "relaxed_in": "r²SCAN+rVV10", "starting_structure": "a measured one from the Crystallography Open Database"}, "values": {"r²SCAN_gap_without_the_coupling_eV": 3.23, "r²SCAN_gap_with_the_coupling_eV": 3.23, "valence_top_at": "near k = (0.17, 0, 0)", "conduction_bottom_at": "Γ", "valence_spin_splitting_meV": 1, "conduction_spin_splitting_meV": 0, "conduction_spin_splitting_coefficient_α_eV_Å": "under 0.05"}, "ground_state": {"method": "r²SCAN+rVV10", "program": "dft", "energy_above_hull_meV_per_atom": 165, "magnetic_order": "none"}, "notes_on_the_results": {"notes": ["Without the coupling, neither edge is a threefold level that lies clear of the other bands, so no split-off energy is given.", "Spins at the valence edge: the band's two branches lie 1.3 meV apart. The edge lies 0.182 Å⁻¹ from Γ, where time reversal makes them meet, and 4.0 meV higher than the band there. That is more than the splitting, so the edge has been moved by something else, and no linear coefficient describes it.", "Spins at the conduction edge: the band's two branches lie within 1 meV of each other. Near Γ they have no splitting that is linear in k, or one with a coefficient under 0.05 eV Å. The fit gives about 0.009, which is too small to be resolved here."]}, "run_times": {"this_property": ["r²SCAN single point (64 atoms, 12 k-points): 60 s on 4 vCPUs (Intel Xeon).", "r²SCAN single point (64 atoms, 48 k-points): 16 s on 16 vCPUs (AMD EPYC).", "r²SCAN single point with band energies, 2 runs (64 atoms, 12 k-points): 19 s (bands at 12 k-points) and 69 s (bands at 33 k-points) on 16 vCPUs (Intel Xeon).", "r²SCAN+SOC single point with band energies (64 atoms, 12 k-points, with a search for the band edges over many further k-points): 6.4 min on 16 vCPUs (Intel Xeon).", "Together these used 2.2 vCPU-hours."]}}